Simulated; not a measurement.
{"formula": "Li2Pd", "space_group": "P6/mmm", "property": "Seebeck coefficient against doping and temperature", "of": {"carriers": "holes"}, "method": {"name": "Boltzmann equation at a constant relaxation time, on HSE06's bands with spin–orbit coupling, as our own script fitted them to its levels and r²SCAN's", "program": "The DFT code and BoltzTraP2 26.3.1", "known_error": "In our tests on five undoped semimetals at 300 K, it had the wrong sign in two, and missed the measured coefficients by 8 to 79 μV/K, while it gave another, Fe₂VAl, a false gap of about 1 eV. In later tests with the DFT code on ScAs and WSi₂, whose bands overlap by over 1 eV, it had the right signs, and missed their small coefficients by up to 7 μV/K. Our only test on a doped crystal whose bands overlap by over 0.1 eV in r²SCAN was Cu₃SbSe₄, which is really a semiconductor, and there it missed measured coefficients by up to 370 μV/K."}, "notes": ["Each mass is that of one parabolic band with as many holes and the same conductivity or Seebeck coefficient. Those are of the holes alone, and count the undoped crystal's own among them. The Seebeck mass is null where no such band was found.", "The values without an axis are for grains of all orientations side by side.", "While one sign of carrier conducts, the coefficient depends on how the relaxation time changes with energy, and not on its length. The second set of values has scattering in proportion to the density of states, which in doped crystals missed measurements by more, nearly always falling short, and sometimes had the wrong sign. Among undoped semimetals it had the measured sign in CoSi, NbP, NbAs, TaAs and ScAs, but on r²SCAN's bands not in Fe₂VAl.", "Doping only moves the Fermi level in the static crystal's bands, which is crude at 10²¹ per cm³. Phonon drag and polarons are left out, and whether the crystal can be so doped or so heated isn't calculated."], "caution": "Some of these results are doubtful; see the notes after them.", "structure": {"cell": {"a": 4.224, "c": 2.682}, "sites": [["Li", "2c", "1/3", "2/3", 0], ["Pd", "1b", 0, 0, 0.5]], "relaxed_in": "r²SCAN", "starting_structure": "a measured one from the Crystallography Open Database"}, "values": {"net_doping_per_cm3": [1e+18, 1e+19, 1e+20, 1e+21], "seebeck_coefficient_microvolt_per_K": {"300 K": [-3, -3, -3, -3], "600 K": [-6, -6, -6, -6], "900 K": [-9, -9, -9, -9]}, "seebeck_coefficient_with_scattering_by_density_of_states_microvolt_per_K": {"300 K": [4, 4, 4, 5], "600 K": [4, 4, 5, 6], "900 K": [4, 4, 4, 6]}, "seebeck_coefficient_by_axis_microvolt_per_K": {"a": {"300 K": [-6, -6, -6, -6], "600 K": [-12, -12, -12, -11], "900 K": [-18, -18, -18, -17]}, "c": {"300 K": [-2, -1, -1, -1], "600 K": [-3, -3, -3, -2], "900 K": [-4, -4, -4, -3]}}, "conductivity_over_relaxation_time_1e18_per_ohm_m_s": {"300 K": [840, 840, 840, 820], "600 K": [840, 840, 840, 820], "900 K": [850, 850, 840, 820]}, "conductivity_over_relaxation_time_by_axis_1e18_per_ohm_m_s": {"a": {"300 K": [510, 510, 510, 490], "600 K": [520, 520, 510, 490], "900 K": [520, 520, 510, 490]}, "c": {"300 K": [1500, 1500, 1500, 1500], "600 K": [1500, 1500, 1500, 1500], "900 K": [1500, 1500, 1500, 1500]}}, "undoped_seebeck_coefficient_microvolt_per_K": {"300 K": -3, "600 K": -6, "900 K": -9}, "undoped_seebeck_coefficient_with_scattering_by_density_of_states_microvolt_per_K": {"300 K": 4, "600 K": 4, "900 K": 4}, "undoped_seebeck_coefficient_by_axis_microvolt_per_K": {"a": {"300 K": -6, "600 K": -12, "900 K": -18}, "c": {"300 K": -2, "600 K": -3, "900 K": -4}}, "undoped_conductivity_over_relaxation_time_1e18_per_ohm_m_s": {"300 K": 840, "600 K": 840, "900 K": 850}, "undoped_conductivity_over_relaxation_time_by_axis_1e18_per_ohm_m_s": {"a": {"300 K": 510, "600 K": 520, "900 K": 520}, "c": {"300 K": 1500, "600 K": 1500, "900 K": 1500}}, "undoped_carriers_of_each_sign_per_cm3": {"300 K": 9.4e+21, "600 K": 9.4e+21, "900 K": 9.4e+21}, "fermi_level_below_the_valence_band_top_eV": {"300 K": [1.79, 1.79, 1.8, 1.86], "600 K": [1.79, 1.79, 1.8, 1.86], "900 K": [1.8, 1.8, 1.8, 1.86]}, "conductivity_mass_in_electron_masses": {"300 K": [0.63, 0.63, 0.63, 0.65], "600 K": [0.63, 0.63, 0.63, 0.65], "900 K": [0.63, 0.63, 0.63, 0.65]}, "seebeck_mass_in_electron_masses": {"300 K": [null, null, null, null], "600 K": [null, null, null, null], "900 K": [null, null, null, null]}, "overlap_of_these_bands_eV": 3.46}, "ground_state": {"method": "r²SCAN", "program": "dft", "energy_above_hull_meV_per_atom": 0, "magnetic_order": "none"}, "notes_on_the_results": {"notes": ["The bands are r²SCAN's, corrected by a fit to HSE06's own levels at 93 k-points. Near the edges the fit misses a point that is left out of it by about 20 meV, on average.", "The bands have an overlap of 3.46 eV, against an overlap of 2.70 eV in r²SCAN with spin–orbit coupling. A narrow gap or an overlap can change much with the method, and these results with it.", "Within 0.3 eV of their top, the valence bands have maxima at H (2 valleys). Near the conduction band's bottom the fit misses one of HSE06's own levels by 28 meV. Valleys with a barrier of under 15 meV between them count as one.", "BoltzTraP2 interpolated the bands from 575 k-points that symmetry leaves distinct, and misses further points in and around the overlap by about 9 meV.", "If the real crystal has a gap, even HSE06 may leave it too narrow or closed, since the structure was relaxed without one, which can move the bonds that set it.", "The undoped crystal's own electrons and holes change the coefficient by 10 μV/K or more up to 10²¹ per cm³ at 300 K, up to 10²¹ at 600 K and up to 10²¹ at 900 K, and the second set's often at heavier doping and lower temperature too. Those values, of which some even have their sign reversed, hang on the overlap, and on giving electrons and holes the same relaxation time.", "The undoped values hang on the overlap, and the coefficient above all on the assumption that electrons and holes have the same relaxation time. At 300, 600 and 900 K the two sets disagree even in its sign, so the bands alone don't settle it.", "No doping that was calculated gives the coefficient the carriers' own sign, so they have no power factor."]}, "run_times": {"this_property": ["r²SCAN+SOC single point with band energies, 4 runs (3 atoms, 1,500 k-points): from 10 s (bands at 14 k-points) to 19 s (bands at 25 k-points) on 4 vCPUs (Intel Xeon), summing to 63 s.", "r²SCAN+SOC single point with band energies, 2 runs (3 atoms, 1,500 k-points): 6 s (bands at 239 k-points) and 11 s (bands at 276 k-points) on 16 vCPUs (AMD EPYC).", "Gaussian-process model of a hybrid's correction to the bands, 4 runs: 1 to 2 s each on 4 vCPUs (AMD EPYC), summing to 6 s.", "HSE06+SOC single point with band energies, 3 runs (3 atoms, 200 k-points, light settings): from 21 s (bands at 28 k-points) to 30 s (bands at 20 k-points) on 16 vCPUs, summing to 73 s.", "BoltzTraP2, band interpolation and Boltzmann transport (3 atoms, 6 bands, 575 irreducible k-points): 15 s on 4 vCPUs (AMD EPYC).", "BoltzTraP2, band interpolation and search for valleys (3 atoms, 6 bands, 575 irreducible k-points): 9 s on 4 vCPUs (AMD EPYC).", "Together these used 30 vCPU-minutes."]}}